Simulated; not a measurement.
{"formula": "C10H16N2O7", "space_group": "P1", "property": "band gap under pressure", "method": {"name": "r²SCAN+rVV10, from cells of slightly less and more volume with the shape and atoms relaxed, at 0 K", "program": "dft", "known_error": "In our tests of r²SCAN on nine mostly stiff crystals without moments, the gap's dE/d ln V was on average 1.0 eV from the measured one and its dE/dP 7 meV per GPa, though a soft crystal's error per GPa can be many times that."}, "notes": ["The remaining notes are on the crystal's structure and ground state.", "The gap in r²SCAN+rVV10 is typically 20 to 30% too narrow, by our tests."], "caution": "Some of these results are doubtful; see the notes after them.", "values": {"gap_slope_with_pressure_meV_per_GPa": null, "gap_slope_with_log_volume_eV": null, "least_direct_gap_slope_with_log_volume_eV": null, "hydrostatic_bulk_modulus_GPa": null}, "structure": {"cell": {"a": 7.121, "b": 9.781, "c": 10.53, "alpha": 117.76, "beta": 105.8, "gamma": 91.56}, "sites": [["C", "1a", 0, 0, 0], ["C", "1a", 0.0159, 0.8305, 0.9288], ["C", "1a", 0.0581, 0.7562, 0.0138], ["C", "1a", 0.0772, 0.5965, 0.9465], ["C", "1a", 0.0929, 0.0966, 0.6962], ["C", "1a", 0.1094, 0.0901, 0.5514], ["C", "1a", 0.2425, 0.3869, 0.3427], ["C", "1a", 0.3213, 0.0815, 0.5442], ["C", "1a", 0.4543, 0.375, 0.3407], ["C", "1a", 0.5173, 0.7413, 0.8248], ["C", "1a", 0.5323, 0.5092, 0.3223], ["C", "1a", 0.5361, 0.8186, 0.9799], ["C", "1a", 0.5779, 0.5099, 0.838], ["C", "1a", 0.5749, 0.741, 0.0622], ["C", "1a", 0.5966, 0.5819, 0.9882], ["C", "1a", 0.5931, 0.8211, 0.2261], ["C", "1a", 0.7423, 0.502, 0.3132], ["C", "1a", 0.879, 0.0999, 0.6952], ["C", "1a", 0.9891, 0.7441, 0.7718], ["C", "1a", 1.0081, 0.5901, 0.7091], ["H", "1a", 0.0155, -0.019, 0.4539], ["H", "1a", 0.0652, 0.404, 0.7414], ["H", "1a", 0.0209, 0.0503, 0.1205], ["H", "1a", 0.0459, 0.6808, 0.3565], ["H", "1a", 0.0776, 0.8169, 0.134], ["H", "1a", 0.1199, 0.4035, 0.9687], ["H", "1a", 0.127, 0.5789, 0.136], ["H", "1a", 0.1332, 0.2622, 0.5088], ["H", "1a", 0.1104, 0.0678, 0.9865], ["H", "1a", 0.1321, -0.0119, 0.6944], ["H", "1a", 0.2542, 0.7736, 0.3999], ["H", "1a", 0.3481, 0.208, 0.8574], ["H", "1a", 0.4352, 0.4955, 0.2146], ["H", "1a", 0.4512, 0.2646, 0.2403], ["H", "1a", 0.4717, 0.7511, 0.6291], ["H", "1a", 0.4826, 0.9278, 0.7897], ["H", "1a", 0.4656, 0.7736, 0.2419], ["H", "1a", 0.5291, 0.529, 0.6467], ["H", "1a", 0.5196, 0.9407, 0.0323], ["H", "1a", 0.5315, 0.2951, 0.4818], ["H", "1a", 0.5947, 0.3893, 0.7734], ["H", "1a", 0.6002, 0.9476, 0.2741], ["H", "1a", 0.6048, 0.984, 0.5823], ["H", "1a", 0.6304, 0.5171, 0.0489], ["H", "1a", 0.631, 0.2381, 0.0248], ["H", "1a", 0.666, 0.7144, 0.4807], ["H", "1a", 0.6528, 0.1822, 0.8651], ["H", "1a", 0.7247, 0.7992, 0.2912], ["H", "1a", 0.8552, 0.0167, 0.9452], ["H", "1a", 0.9533, 0.7968, 0.6999], ["H", "1a", 0.9789, 0.372, 0.2165], ["H", "1a", 0.9918, 0.5168, 0.5908], ["O", "1a", 0.0448, 0.2229, 0.5457], ["O", "1a", 0.1214, 0.3598, 0.2119], ["O", "1a", 0.1302, 0.722, 0.3175], ["O", "1a", 0.1968, 0.4202, 0.4559], ["O", "1a", 0.2141, 0.2314, 0.8262], ["O", "1a", 0.3911, 0.1662, 0.5035], ["O", "1a", 0.4067, 0.9844, 0.5772], ["O", "1a", 0.5313, 0.6558, 0.4442], ["O", "1a", 0.5659, 0.1646, 0.9163], ["O", "1a", 0.5796, 0.3855, 0.4749], ["O", "1a", 0.7561, 0.972, 0.5874], ["O", "1a", 0.7681, 0.3782, 0.2075], ["O", "1a", 0.8315, 0.214, 0.7888], ["O", "1a", 0.8702, 0.621, 0.4085], ["N", "1a", 0.0517, 0.5199, 0.7955], ["N", "1a", 0.1205, 0.5208, 0.0244], ["N", "1a", 0.4796, 0.8103, 0.7398], ["N", "1a", 0.5388, 0.5887, 0.7597]], "relaxed_in": "r²SCAN+rVV10", "starting_structure": "a measured one from the Crystallography Open Database"}, "ground_state": {"method": "r²SCAN+rVV10", "program": "dft", "energy_above_hull_meV_per_atom": 149, "band_gap_eV": 3.33, "magnetic_order": "none"}, "notes_on_the_results": {"notes": ["Under pressure the cell's shape doesn't follow smoothly, so the numbers that follow may be far off, and don't count as results. With 2% less and more volume (steps of 0.02 in ln V), and the shape and atoms relaxed, the pressure changes by +0.36 and −0.36 GPa, which is a bulk modulus of 17.9 GPa. Each 1% of volume changes a by 0.21%, b by 0.49% and c by 0.26%, and the angles too. The r²SCAN+rVV10 gap changes by −16 meV when squeezed and by +11 meV when stretched, so dE/d ln V is 0.66 eV and dE/dP is −36.9 meV per GPa. The least direct gap changes by −15 meV when squeezed and by +10 meV when stretched, so its dE/d ln V is 0.63 eV and its dE/dP is −35.0 meV per GPa.", "Its elastic constants didn't settle whether the structure is mechanically stable, and these results are for it with its symmetry kept."]}, "run_times": {"this_property": ["r²SCAN+rVV10 relaxation in a fixed cell, 11 runs (70 atoms, 80 k-points): from 94 s (6 steps) to 13 min (10 steps) on 16 vCPUs, summing to 69 min.", "r²SCAN+rVV10 single point with band energies, 3 runs (70 atoms, 24 k-points, bands at 64 k-points): 25 to 64 s each on 16 vCPUs, summing to 2.5 min.", "Together these used 19 vCPU-hours."]}}